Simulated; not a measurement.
{"formula": "AlVO4", "space_group": "Pnc2", "property": "Bader charges", "method": {"name": "r²SCAN, with Bader's analysis of the density", "program": "our DFT code", "known_error": "In our tests on over 100 crystals, our DFT code's and VASP's mean charges of an element differed by 0.01 e in the median, and by about 0.3 e at most, in perchlorates, where our DFT code's match a calculation with all the electrons."}, "notes": ["Sites are numbered by element in the order of the structure's list, and are given only where an element's atoms differ by 0.05 e or more.", "A Bader charge is not an oxidation state: in a salt it's usually smaller, and in an alloy it also counts how the atoms share the space.", "Our own script averages the atoms' charges, and gives any maximum of the density on a bond between two like atoms of a non-metal or metalloid to those atoms.", "The remaining notes are on the crystal's structure and ground state.", "In our tests on thirteen oxides of pentavalent V, the gap in r²SCAN was from 13% narrower than the measured one to 30% wider, and more often wider."], "caution": "The crystal's structure or ground state is in some doubt; see the notes after the results.", "structure": {"cell": {"a": 4.669, "b": 4.343, "c": 5.448}, "sites": [["Al", "2a", 0, 0, 0], ["V", "2b", 0.5, 0, 0.3435], ["O", "4c", 0.178, 0.2236, 0.2689], ["O", "4c", 0.3316, 0.7368, 0.5299]], "relaxed_in": "r²SCAN", "starting_structure": "a guess, made by putting other elements into a known structure and scaling its cell"}, "values": {"mean_charges_e": {"Al": 2.6, "V": 2.37, "O": -1.24}, "charges_of_unlike_sites_e": {"O1": -1.33, "O2": -1.15}, "mean_basin_volumes_Å3": {"Al": 3.3, "V": 6.2, "O": 11.4}}, "ground_state": {"method": "r²SCAN", "program": "our DFT code", "energy_above_hull_meV_per_atom": 60, "magnetic_order": "none"}, "notes_on_the_results": {"notes": ["The remaining notes are on the crystal's structure and ground state.", "The crystal lies 60 meV per atom above another structure of this formula, one from the Materials Project in space group P-1."]}, "run_times": {"this_property": ["Our DFT code, r²SCAN single point with Bader charges (12 atoms, 360 k-points): 22 s on 4 vCPUs (AMD EPYC)."]}}